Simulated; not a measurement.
{"formula": "Cs2RbMgCl5", "space_group": "Immm", "property": "refractive index and optical absorption", "method": {"name": "r²SCAN+rVV10 by independent particles, moved to HSE06's gap, without excitons, local fields, phonons or spin–orbit coupling", "program": "dft", "known_error": "In our tests on 54 crystals with direct gaps over 1.2 eV, it missed the refractive index measured below the gap by 3% on average, while Abbe numbers were about a quarter too high, and absorption near the edge was often only half the measured."}, "notes": ["The onsets rest on HSE06's gap, which is too narrow in such halides, and leave out excitons, which lower a real edge and so take back part of that error. In our tests on five, that gap lay from 1.5 eV under the measured edge of absorption to 0.3 above it.", "The remaining notes are on the crystal's structure and ground state.", "The gap of a halide in r²SCAN+rVV10 is typically 25 to 35% too narrow, by our tests."], "structure": {"cell": {"a": 4.927, "b": 7.357, "c": 16.014}, "sites": [["Cs", "4i", 0, 0, 0.2891], ["Rb", "2b", 0, 0.5, 0.5], ["Mg", "2d", 0.5, 0, 0.5], ["Cl", "2c", 0.5, 0.5, 0], ["Cl", "8l", 0, 0.255, 0.1109]], "relaxed_in": "r²SCAN+rVV10", "starting_structure": "a calculated one from the Alexandria database"}, "values": {"refractive_index_at_long_wavelengths": 1.62, "electronic_permittivity": 2.63, "refractive_index_at_589_nm": 1.64, "refractive_index_at_589_nm_by_polarisation": {"along a": 1.64, "along b": 1.63, "along c": 1.65}, "birefringence_at_long_wavelengths": 0.018, "birefringence_at_589_nm": 0.019, "abbe_number": 50, "onset_of_direct_absorption_at_1_per_μm_eV": 6.08, "onset_above_band_gap_eV": 0.27, "onset_of_direct_absorption_at_10_per_μm_eV": 6.85, "direct_absorption_at_589_nm_per_μm": 0, "efficiency_of_an_ideal_solar_cell_0.5_μm_thick_by_direct_absorption_percent": 0.0}, "ground_state": {"method": "r²SCAN+rVV10", "program": "dft", "energy_above_hull_meV_per_atom": 40, "magnetic_order": "none"}, "notes_on_the_results": {"notes": ["Every transition is moved up by 0.83 eV, which makes the least direct gap 5.81 eV, as in HSE06. That is also its band gap.", "The transition across r²SCAN+rVV10's least direct gap, at Γ, is forbidden or nearly so: its Kane energy 2|p|²/m is under 0.01 eV. The first transition at that point whose mean Kane energy is 1 eV or more lies 0.14 eV higher.", "Some polarisation reaches 1 per μm at 5.97 eV, and at 6.30 eV all of them do, a spread of 0.33 eV. By axis, it is first reached at 6.30 eV along a, 5.97 eV along b and 6.10 eV along c.", "Up to 13 eV, the mean ε₂, smoothed by 0.1 eV, has peaks of 0.99 at 7.3 eV and 3.5 at 9.5 eV."]}, "run_times": {"this_property": ["HSE06 single point with band energies (9 atoms, 32 k-points, bands at 3 k-points): 21 s on 16 vCPUs (Intel Xeon).", "r²SCAN+rVV10 single point with independent-particle optics (9 atoms, 60 k-points, 30-point k-mesh for the optics, 87 bands, k·p interpolation between the k-points): 24 s on 4 vCPUs (Intel Xeon).", "r²SCAN+rVV10 single point with independent-particle optics (9 atoms, 60 k-points, 1 k-point for the optics, 28 empty bands): 37 s on 4 vCPUs (Intel Xeon).", "Together these used 9.7 vCPU-minutes."]}}